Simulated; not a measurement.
{"film": "HfSi", "face": "HfSi(210)", "precursor": "HfF4", "co_reactants": ["SiH3N(CH3)2"], "about": "A calculated cycle of thermal atomic layer deposition (ALD), in growth on one face of the film itself, so it says nothing of nucleation on another material. Its values are calculated, and use a measurement only where they say so. The precursor and the process may never have been tried, and volatility wasn't calculated. * marks an adsorbed species, (g) a gas and (s) a solid. Formulas show which atoms are joined, and no multiple bonds.", "caveat": "In rev-vdW-DF2's tests of this slab with Cl, CO and an adatom, a finer k-mesh than the energies' moved an energy of adsorption by up to 0.004 eV (0.2%), a wider cell (where the site was the same) by 0.009 eV (0.5%), and more held layers by 0.07 eV (4.1%), where the percentages are of those energies' mean size.", "series": ["Thermal ALD on HfSi(210) with SiH3N(CH3)2, in which the metal's precursor changes", "Thermal ALD on HfSi(210) from HfF4, in which the co-reactant changes", "Thermal ALD from HfF4 and SiH3N(CH3)2, in which the film or its face changes"], "conditions": "HfF4 at 10 Pa for 2 s, then SiH3N(CH3)2 at 100 Pa for 10 s, each followed by 5 s in vacuum. Single HfF4 units are in equilibrium with larger molecules, which are taken to land as such units with no barrier.", "method": {"slab": "The slab was cut from the crystal at rev-vdW-DF2's lattice (a = 6.878, b = 3.778, c = 5.234 Å), and is 6.0 Å thick, with its lowest 42% of atoms held and Si outermost. In rev-vdW-DF2 it had the lowest surface energy of 39 endings of 9 low-index faces that aren't polar, each in its smallest cell, at chemical potentials midway between those of the film's equilibria with its two neighbouring solids.", "dft": "Plane-wave PAW DFT in our DFT code. Each adsorbed fragment and each step was calculated alone on a slab about 11 to 14 Å wide. Learned potentials proposed poses and paths, and rev-vdW-DF2 gave the structures and the adsorbates' harmonic vibrations. r²SCAN+rVV10, optB88-vdW and RPBE are single points on those. optB88-vdW is close kin to rev-vdW-DF2, so their agreement shows little. RPBE has no dispersion, and can leave a molecule unbound on those structures, which acts as a false barrier to its landing, so its kinetics means little for bulky precursors.", "network": "The steps were listed by rule: the loss of each ligand, the scissions of small fragments, chosen transfers of H and of ligands, and the ways to volatile products. A step outside that list may be faster. A metal complex or silane that any of our cycles doses is taken only in the pose in which it lands, even where a step makes it on the face. Some have a form that is lower by 0.2 to about 2 eV, so such a step can be far too slow. A larger ligand breaks down only by the one or two routes that a rough search with the learned potential PET-MAD found easiest, and takes H in one order. That choice matters: for one Ru precursor, adding other cycles' carbon fragments cut the growth 7 to 600 times, and the precursor's own deposition thousands of times.", "rates": "Harmonic transition-state theory, on the adsorbates' own modes less a saddle's lowest, with those under 50 cm⁻¹ raised to that, and ideal gases with their full entropy. There's no tunnelling, and equivalent paths count once. Diffusion and a molecule's landing in its adsorbed state are assumed to have no barrier. An atom joins or leaves a solid, with no barrier, as a bare adatom. On a flat face a lone one usually lies well above the solid, so the last ligand may leave more easily at a real step or island. A metal atom can also do so with one of the face's O, as at a kink, and in a further run with one halogen. Either can give etching, which may or may not be real. Where DFT's layers of a compound film's own elements, or of Al or Zn, gather into islands, atoms also pass straight between those and the solids, which can speed etching as well as growth, though a step's values are a lone adatom's. Other atoms first have to leave theirs.", "simulation": "Our own mean-field rate equations, with 15 sites a nm² and nothing fitted to measurements, ran from the clean face for up to 100 cycles. Residues can go on building up for thousands, so even a growth that isn't marked as still changing may later fall, or stop. By-products never return, one with a metal, Si or B but no C or H leaves no faster than its vapour pressure in that functional allows (where it isn't also a reactant, and the calculated solids and 100 Pa of O2 can make it up; RPBE's is often many powers of ten above the others', and can give false etching), and the face keeps its structure. In a cycle, residues stay on top and block the face, and a solid that their chemical potentials favour is only noted. The precursor was also run by itself, on the steps that all its cycles on this face share, and once more with its metal's carbides, nitrides, oxides and phosphides free to grow and one atomic layer of the film within reach. Any carbon of its own can also become graphite, with no barrier, in a third such run, and in no other. In those three its own O, and its N except on a nitride, are crowded as its other fragments are. No other solid has a surface of its own, so the model can miss the growth of an oxide that ends a real window. The cycles ended sooner only where they repeated exactly, or were very slow to integrate. Any others are marked as still changing if their deposit varied by over 5% plus 0.005 atoms a nm² in the last 30, unless they swing. A swing's mean can depend on the time steps. The metal and each calculated compound of the film's two elements can grow, with no barrier to nucleation or to mixing, though a bare metal atom reaches a compound only through its pure solid, and one atomic layer of the earlier film can react in each cycle, or in the whole of a reactant's run by itself. Many windows rest on that depth. Si or B that nothing takes up stays adsorbed, so its dose limits itself by assumption. Bare foreign adatoms that are under 1e-20 a site name no solid, unless the face also holds islands of them, or bare carbon chains.", "crowding": "A fragment's binding weakens as in DFT's layers of it, or of one with the same two or more atoms other than H, and steeply beyond the densest, which a small cell can make too sharp for a large ligand. Any other, and NH3, is raised by the layer's spreading pressure times its van der Waals footprint, and if it's volatile by at most its binding. Any attraction in DFT's layers is left out, unless single atoms gather into islands. A gas with a calculated vapour pressure counts as volatile above 1e-4 Pa, a sharp switch that can itself start or stop the growth. Only this cycle's own layers lend their curves, so another cycle on this face may crowd the same fragment differently. A molecule that may lie on top of the layer takes almost no room, so one that evaporates slowly can pile up past a layer. A metal complex's saddle is raised as its reactants are, and any other by the mean of its two sides. There are no hydrogen bonds between unlike species, so NH3 and H2O are hindered too much. In 5678 of our rev-vdW-DF2 calculations of a fragment or a saddle in a layer of another, made after this rule was chosen, the mean rise was 0.52 eV, and 0.80 eV by this rule, whose mean error was 0.50 eV (77% of the rises' mean size). 40% of those layers were of O, CO, Cl or F, and 75% on pure metals. A full layer can jam, since a step's products need their whole size in it, which can give a false lack of growth. Growth can be very sensitive to those sizes: making one residue 7% smaller cut one cycle's a hundredfold, and giving fragments that differ only in H their own sizes, in place of one, moved some onsets by over 200 K, in several functionals alike. The model also assumes that H crowds only H, that bare metal atoms crowd only each other, that a co-reactant's own O, N, halogen, Si, B, Al or Zn species crowd only each other (but for O beside a halide or oxide precursor), and that all the rest crowd each other. In DFT's layers those groups do crowd each other. The assumption stands in for a real layer's defects and for reactions on top of it, so the groups' amounts can add up to more than a real face holds. One further run has a single group. Where a layer was calculated in two cells, and its lone fragment binds more strongly in the wider one than in the narrower, that gain is left out, as is any smaller repulsion."}, "checks_against_measurements": ["This model missed our pass mark against published processes (70% of each outcome right, and temperatures within 50 K, better than guessing their median and 75% in order). So did an earlier version, whose cases guided its changes. It ran at its own doses, on flat faces, and is fitted to no case, but wasn't built blind to any. Growth counted, self-limited or not, at any temperature that the paper tried, unless one foreign solid stayed favoured. The figures are rev-vdW-DF2's. Its new cases are too few for a pass. Of 6 processes that grew the metal, it grew it in 3, but all of those are just old cases with one more dose. In 6 that grew an oxide or a nitride, it grew no metal, but nothing else either. For 7 precursors, its temperatures of decomposition were a mean 219 K from the published ones (42% of the absolute temperature; +162 K with its sign), or 120 K (23%; +40 K) if their carbon can become graphite, against 85 K for guessing their median. Many of the published ones are only upper bounds, and one is disputed. On the old cases, which are no test of the changes, it grew the metal in 19 of the 24 that did (RPBE in 4, and rev-vdW-DF2 in 2 if every adsorbate crowds every other), and wrongly in 3 of the 11 that didn't. It was off by 78 K (16%; +58 K) in 18 lowest reported temperatures of growth, against 47 K for guessing, and by 267 K (50%; +255 K) in 8 of decomposition, or 126 K (24%; +37 K) with graphite, against 86 K. Temperatures outside 50 to 650 °C count as those ends, and without graphite 9 of the 15 precursors didn't decompose below 650 °C. Most of the processes that grew the metal burn the ligands of Ru, Rh or Ir, and none confirms the model's growth from a chloride, or of a silicide or an aluminide.", "The model also missed our pass mark on published processes for Co, Cu, Ni, Pt, W and four nitrides, with no silicide or aluminide among them. They were listed beforehand, but the model was then changed after runs on closely related cycles, and a few weren't calculated. In rev-vdW-DF2 it grew the metal in 13 of 15 that did (7 if every adsorbate crowds every other, and 4 in RPBE), though two of those were only a Cu precursor's own decomposition. The count stayed at 13 until more of nitrogen's steps were added, which made it 14, but that came after these results had been seen, so the gain is no test. It grew the metal in just 2 of 12 more that had been set aside as poorer tests. It grew a conducting nitride in 2 of 10 that did, and only from 450 °C. Of 28 that gave an oxide, another nitride or nothing, it wrongly grew the conductor in 11 (4 with that crowding), and nothing in 14. With O₂ or O₃ as the only co-reactant, all 12 processes of Co, Cu, Ni and W really gave oxides, but it gave the metal in 7. It was off by a mean 122 K (23% of the absolute temperature; +89 K with its sign) in 11 lowest reported temperatures of growth, most of all on the nitrides, against 79 K for guessing their median. In 11 temperatures of decomposition, many only bounds and none on Cu or Ni, it was off by 264 K (51%; +264 K), or 135 K (26%; +84 K) with graphite, against 66 K. Those figures count as 650 °C the 2 that didn't grow below that, and the 7 that didn't decompose (1 with graphite).", "Against the tabulated enthalpies of 26 whole reactions of 12 precursors (halides, carbonyls and RuO₄), for each molecule of precursor, the mean absolute error was 1.57 eV (47% of the mean size) in rev-vdW-DF2, 1.59 (47%) in r²SCAN+rVV10, 1.94 (57%) in optB88-vdW and 1.76 (52%) in RPBE. Every one was too far uphill in every method, so the methods' spread doesn't show this error. VASP repeated three of them in all but RPBE, and was a further 0.05 to 0.36 eV uphill (2% to 13% of the error). In rev-vdW-DF2, 93 differences between them of over 0.3 eV (5.1 on average) were 15% off, and 95% had the right sign. So rev-vdW-DF2 missed our pass mark (0.5 eV and 15%). For 3 that burn two precursors' ligands, the mean absolute error was 5.53 eV (8.9% of the mean size) in rev-vdW-DF2, 4.46 (7.1%) in r²SCAN+rVV10, 5.67 (9.1%) in optB88-vdW and 4.88 (7.8%) in RPBE. So rev-vdW-DF2 missed our pass mark (the same).", "Against 15 barriers of small molecules on Ru, Rh, Ir and NiAl, derived from measurements (three are those of functionals that match molecular beams, one of them RPBE), the mean absolute error was 0.41 eV (46% of the mean size) in rev-vdW-DF2, 0.50 (55%) in r²SCAN+rVV10, 0.35 (39%) in optB88-vdW and 0.16 (18%) in RPBE. On average rev-vdW-DF2 put the 7 from the gas 0.56 eV (77%) too low, the 5 splittings on the surface 0.29 eV (31%) too low and the 3 recombinations 0.28 eV (22%) too high. In rev-vdW-DF2, 29 differences between them of over 0.2 eV (0.87 on average) were 58% off, and 86% had the right sign. So rev-vdW-DF2 missed our pass mark (0.2 eV and 25%, with differences under 50% off and 85% right in sign). RPBE met it. Trends between faces are barely tested. No measured case had a halogen, a precursor or a large ligand, or was on Mo or a silicide.", "Against 9 binding energies of H, O and small molecules on Ru, Rh and Ir, derived from measurements, the mean absolute error was 0.33 eV (29% of the mean size) in rev-vdW-DF2, 0.49 (43%) in r²SCAN+rVV10, 0.33 (29%) in optB88-vdW and 0.29 (25%) in RPBE. In rev-vdW-DF2, all of them were too strong. RPBE's error is mostly that of NH₃ and two alkanes, which it binds too weakly or not at all. In rev-vdW-DF2, 7 differences between them of over 0.2 eV (0.61 on average) were 25% off, and 100% had the right sign. So rev-vdW-DF2 missed our pass mark (0.2 eV and 25%, with differences under 50% off and 85% right in sign). Trends between faces are barely tested. No measured case had a halogen, a precursor or a large ligand, or was on Mo or a compound."], "this_network": {"fragments": 69, "steps": {"with a saddle": 109, "with no saddle on their lowest proposed path": 1, "dropped, since a fragment of theirs falls apart by itself": 1, "left out for want of a value": 1}, "layers": 17, "left_out": ["SiF* + H* → HF* + Si*"]}, "how_steps_are_given": "Each functional's list is the reaction energy and the barrier (electronic, in eV), and log10 of the rate constant per second at 200, 300 and 400 °C. All are for the bare face, and count from reactants that lie apart, so crowding changes them. A rate is the constant times each reactant's coverage, and a landing's is for one site at its dose's pressure. The bonds and the prefactor are rev-vdW-DF2's, and the prefactor goes with the electronic barrier at 300 °C. The lists of fastest steps rank only scissions, chosen transfers and desorption, and not additions or most other reverse steps, which may be faster.", "cycle": {"simulation": "rev-vdW-DF2's at 400 °C", "outcome": "no growth of HfSi, with solid SiC favoured", "route": "A closed route for one unit of film, which doesn't run at any useful rate. It's pieced together from the commonest steps in any of that simulation's cycles, with a preference for taking up a co-reactant and for ordinary by-products.", "net": {"reaction": "HfF4(g) + 3 SiH3N(CH3)2(g) → HfSi(s) + 3 CH3NCH2(g) + 2 SiF2(g) + 6 H2(g)", "electronic energy, and free energy at 200, 300 and 400 °C with each gas at 1 bar, in eV": {"rev-vdW-DF2": [6.83, 1.82, 0.94, 0.05], "r²SCAN+rVV10": [7.86, 2.85, 1.97, 1.08], "optB88-vdW": [7.09, 2.08, 1.2, 0.31], "RPBE": [6.67, 1.66, 0.78, -0.11]}, "agreement": "The functionals agree on the sign at 300 °C, where they differ by up to 1.19 eV, or 97% of its mean size."}, "doses": [{"dose": "HfF4", "sum": "HfF4(g) + 3 Si* → HfSi(s) + 2 SiF2(g)", "steps": [{"step": "HfF4(g) → HfF4*", "rev-vdW-DF2": [-2.27, 0.0, 3.7, 3.7, 3.6], "r²SCAN+rVV10": [-2.7, 0.0, 3.3, 3.6, 3.6], "optB88-vdW": [-2.35, 0.0, 3.7, 3.7, 3.6], "RPBE": [-1.07, 0.0, 3.7, 3.7, 3.6]}, {"step": "HfF4* + Si* → HfF3* + SiF*", "note": "Its top is the highest of several saddles.", "rev-vdW-DF2": [1.04, 1.21, 0.1, 2.4, 3.9], "r²SCAN+rVV10": [1.27, 1.36, -1.4, 1.1, 2.9], "optB88-vdW": [1.01, 1.17, 0.6, 2.8, 4.3], "RPBE": [0.91, 1.0, 2.3, 4.2, 5.5], "bonds_at_the_saddle": "Hf–F 3.51 Å, F–Si 1.68 Å", "log10_prefactor": 13.0}, {"step": "HfF3* → HfF2* + F*", "rev-vdW-DF2": [0.71, 1.2, 0.0, 2.2, 3.8], "r²SCAN+rVV10": [0.85, 1.37, -1.8, 0.7, 2.5], "optB88-vdW": [0.7, 1.14, 0.6, 2.7, 4.2], "RPBE": [0.82, 1.15, 0.5, 2.7, 4.2], "bonds_at_the_saddle": "Hf–F 2.77 Å", "log10_prefactor": 12.8}, {"step": "HfF2* → HfF* + F*", "rev-vdW-DF2": [0.95, 1.61, -3.4, -0.4, 1.7], "r²SCAN+rVV10": [1.14, 1.83, -5.8, -2.4, 0.0], "optB88-vdW": [0.95, 1.63, -3.6, -0.5, 1.6], "RPBE": [0.63, 1.42, -1.3, 1.3, 3.1], "bonds_at_the_saddle": "Hf–F 4.15 Å", "log10_prefactor": 13.8}, {"step": "HfF* → Hf* + F*", "rev-vdW-DF2": [0.95, 1.52, -4.0, -1.2, 0.8], "r²SCAN+rVV10": [1.1, 1.58, -4.7, -1.7, 0.3], "optB88-vdW": [0.92, 1.44, -3.3, -0.6, 1.3], "RPBE": [1.08, 1.61, -5.0, -2.0, 0.1], "bonds_at_the_saddle": "Hf–F 2.92 Å", "log10_prefactor": 12.1}, {"step": "Si* + F* → SiF*", "rev-vdW-DF2": [0.62, 0.79, 4.0, 5.5, 6.5], "r²SCAN+rVV10": [0.72, 0.91, 2.7, 4.4, 5.6], "optB88-vdW": [0.58, 0.75, 4.5, 5.9, 6.8], "RPBE": [0.75, 0.87, 3.1, 4.7, 5.9], "bonds_at_the_saddle": "F–Si 2.25 Å", "log10_prefactor": 12.4}, {"step": "SiF* + F* → SiF2*", "times": "2", "rev-vdW-DF2": [0.02, 0.29, 9.5, 10.1, 10.5], "r²SCAN+rVV10": [-0.12, 0.2, 10.5, 10.9, 11.2], "optB88-vdW": [0.08, 0.34, 8.9, 9.6, 10.1], "RPBE": [0.0, 0.23, 10.1, 10.6, 10.9], "bonds_at_the_saddle": "Si–F 2.41 Å", "log10_prefactor": 12.6}, {"step": "SiF2* → SiF2(g)", "times": "2", "rev-vdW-DF2": [1.9, 1.9, -2.4, 0.9, 3.2], "r²SCAN+rVV10": [2.23, 2.23, -5.9, -2.0, 0.8], "optB88-vdW": [1.88, 1.88, -2.1, 1.2, 3.4], "RPBE": [1.36, 1.36, 3.4, 5.7, 7.3], "log10_prefactor": 17.7}, {"step": "Hf* → Hf(s)", "reaction_energy_eV": {"rev-vdW-DF2": -1.46, "r²SCAN+rVV10": -1.71, "optB88-vdW": -1.49, "RPBE": -1.51}}, {"step": "Hf(s) + Si* → HfSi(s)", "reaction_energy_eV": {"rev-vdW-DF2": -1.74, "r²SCAN+rVV10": -1.95, "optB88-vdW": -1.7, "RPBE": -1.73}}]}, {"dose": "SiH3N(CH3)2", "sum": "3 SiH3N(CH3)2(g) → 3 CH3NCH2(g) + 6 H2(g) + 3 Si*", "steps": [{"step": "SiH3N(CH3)2(g) → SiH3N(CH3)2*", "times": "3", "rev-vdW-DF2": [-1.79, 0.0, 5.0, 4.9, 4.9], "r²SCAN+rVV10": [-1.91, 0.0, 5.0, 4.9, 4.9], "optB88-vdW": [-1.76, 0.0, 5.0, 4.9, 4.9], "RPBE": [-0.61, 0.0, 5.0, 4.1, 3.5]}, {"step": "SiH3N(CH3)2* → SiH2N(CH3)2* + H*", "times": "3", "rev-vdW-DF2": [-0.23, 0.1, 12.8, 12.9, 12.9], "r²SCAN+rVV10": [-0.25, 0.13, 12.4, 12.6, 12.7], "optB88-vdW": [-0.17, 0.12, 12.6, 12.7, 12.8], "RPBE": [-0.15, 0.12, 12.6, 12.7, 12.8], "bonds_at_the_saddle": "Si–H 2.04 Å", "log10_prefactor": 13.8}, {"step": "SiH2N(CH3)2* → SiHN(CH3)2* + H*", "times": "3", "rev-vdW-DF2": [0.05, 0.29, 10.9, 11.3, 11.6], "r²SCAN+rVV10": [0.11, 0.35, 10.2, 10.8, 11.2], "optB88-vdW": [0.06, 0.32, 10.5, 11.0, 11.4], "RPBE": [0.08, 0.3, 10.7, 11.2, 11.5], "bonds_at_the_saddle": "Si–H 2.07 Å", "log10_prefactor": 13.8}, {"step": "SiHN(CH3)2* → SiN(CH3)2* + H*", "times": "3", "rev-vdW-DF2": [0.22, 0.56, 7.8, 8.8, 9.5], "r²SCAN+rVV10": [0.31, 0.68, 6.6, 7.8, 8.6], "optB88-vdW": [0.26, 0.61, 7.4, 8.4, 9.1], "RPBE": [0.33, 0.66, 6.9, 8.0, 8.8], "bonds_at_the_saddle": "Si–H 2.10 Å", "log10_prefactor": 13.7}, {"step": "SiN(CH3)2* → N(CH3)2* + Si*", "times": "3", "rev-vdW-DF2": [0.33, 0.82, 5.3, 6.7, 7.8], "r²SCAN+rVV10": [0.32, 0.93, 4.1, 5.8, 7.0], "optB88-vdW": [0.34, 0.83, 5.1, 6.6, 7.7], "RPBE": [0.1, 0.76, 5.9, 7.2, 8.2], "bonds_at_the_saddle": "N–Si 2.78 Å", "log10_prefactor": 13.9}, {"step": "N(CH3)2* → CH3NCH2* + H*", "times": "3", "rev-vdW-DF2": [0.18, 0.87, 4.3, 5.6, 6.6], "r²SCAN+rVV10": [0.19, 0.95, 3.5, 5.0, 6.0], "optB88-vdW": [0.33, 0.95, 3.4, 4.9, 6.0], "RPBE": [0.66, 1.19, 0.9, 2.8, 4.2], "bonds_at_the_saddle": "C–H 1.74 Å", "log10_prefactor": 13.3}, {"step": "CH3NCH2* → CH3NCH2(g)", "times": "3", "rev-vdW-DF2": [1.7, 1.7, 0.5, 3.5, 5.6], "r²SCAN+rVV10": [1.79, 1.79, -0.5, 2.7, 4.9], "optB88-vdW": [1.64, 1.64, 1.0, 4.0, 6.0], "RPBE": [0.64, 0.64, 11.8, 12.8, 13.1], "log10_prefactor": 18.4}, {"step": "2 H* → H2*", "times": "6", "rev-vdW-DF2": [0.09, 0.67, 6.5, 7.7, 8.6], "r²SCAN+rVV10": [0.1, 0.71, 6.1, 7.4, 8.3], "optB88-vdW": [0.05, 0.66, 6.6, 7.8, 8.6], "RPBE": [-0.03, 0.62, 7.1, 8.2, 9.0], "bonds_at_the_saddle": "H–H 1.29 Å", "log10_prefactor": 13.6}, {"step": "H2* → H2(g)", "times": "6", "rev-vdW-DF2": [0.38, 0.38, 11.0, 11.6, 11.9], "r²SCAN+rVV10": [0.44, 0.44, 10.4, 11.1, 11.5], "optB88-vdW": [0.37, 0.37, 11.2, 11.7, 12.1], "RPBE": [0.18, 0.18, 13.0, 13.1, 13.1], "log10_prefactor": 14.9}]}]}, "competing_reactions": {"fastest_steps_of_each_reactant_and_ligand": {"HfF4*": [{"step": "HfF4* → HfF3* + F*", "rev-vdW-DF2": [0.42, 0.82, 4.8, 6.3, 7.4], "r²SCAN+rVV10": [0.54, 0.93, 3.5, 5.3, 6.5], "optB88-vdW": [0.43, 0.82, 4.7, 6.3, 7.3], "RPBE": [0.16, 0.47, 8.5, 9.3, 10.0], "bonds_at_the_saddle": "Hf–F 3.46 Å", "log10_prefactor": 13.5}, {"step": "HfF4* + SiH3* → HfF3* + SiH3F*", "rev-vdW-DF2": [0.69, 0.95, 2.9, 4.6, 5.9], "r²SCAN+rVV10": [0.78, 1.05, 1.9, 3.8, 5.2], "optB88-vdW": [0.71, 0.99, 2.5, 4.3, 5.6], "RPBE": [0.43, 0.93, 3.1, 4.8, 6.1], "bonds_at_the_saddle": "Hf–F 2.04 Å, F–Si 2.15 Å", "log10_prefactor": 13.0}, {"step": "HfF4* + Si* → HfF3* + SiF*", "values": "as above"}, {"step": "HfF4* → HfF4(g)", "rev-vdW-DF2": [2.27, 2.27, -6.0, -2.0, 0.8], "r²SCAN+rVV10": [2.7, 2.7, -10.7, -5.8, -2.5], "optB88-vdW": [2.35, 2.35, -6.9, -2.7, 0.2], "RPBE": [1.07, 1.07, 6.8, 8.6, 9.8], "log10_prefactor": 17.9}], "SiH3N(CH3)2*": [{"step": "SiH3N(CH3)2* → SiH2N(CH3)2* + H*", "values": "as above"}, {"step": "SiH3N(CH3)2* → N(CH3)2* + SiH3*", "rev-vdW-DF2": [0.16, 7.3, 8.3, 9.0], "r²SCAN+rVV10": [0.2, 0.63, 6.7, 7.8, 8.6], "optB88-vdW": [0.16, 0.63, 6.7, 7.8, 8.5], "RPBE": [-0.01, 0.65, 6.5, 7.6, 8.4], "bonds_at_the_saddle": "N–Si 2.40 Å", "log10_prefactor": 13.3}, {"step": "SiH3N(CH3)2* → SiH3N(CH3)2(g)", "rev-vdW-DF2": [1.79, 1.79, 0.3, 3.4, 5.7], "r²SCAN+rVV10": [1.91, 1.91, -0.9, 2.5, 4.8], "optB88-vdW": [1.76, 1.76, 0.6, 3.7, 5.9], "RPBE": [0.61, 0.61, 12.9, 13.1, 13.1], "log10_prefactor": 19.2}]}, "the_precursor_alone": {"about": "One dose and purge of the precursor on the clean face at 400 °C, in rev-vdW-DF2's simulation.", "gases_given_off_less_taken_up_per_nm2": {}, "left_on_each_nm2": {"Si*": 0.06}}, "by_thermodynamics": {"about": "Each reactant's most favourable overall reaction by itself or with the film, whatever its rate, among the calculated solids and this network's gases, by rev-vdW-DF2's free energy at 300 °C.", "HfF4": {"reaction": "HfF4(g) → HfF4(s)", "electronic energy, and free energy at 200, 300 and 400 °C with each gas at 1 bar, in eV": {"rev-vdW-DF2": [-1.99, -0.91, -0.7, -0.5], "r²SCAN+rVV10": [-2.72, -1.64, -1.43, -1.23], "optB88-vdW": [-2.29, -1.21, -1.0, -0.8], "RPBE": [-0.54, 0.53, 0.74, 0.95]}, "agreement": "The functionals disagree on the sign at 300 °C, where they differ by up to 2.17 eV, or 224% of its mean size."}, "SiH3N(CH3)2": {"reaction": "7 HfSi(s) + SiH3N(CH3)2(g) → 4 HfSi2(s) + 2 HfC(s) + HfN(s) + 9/2 H2(g)", "electronic energy, and free energy at 200, 300 and 400 °C with each gas at 1 bar, in eV": {"rev-vdW-DF2": [-2.28, -4.82, -5.18, -5.56], "r²SCAN+rVV10": [-1.86, -4.4, -4.76, -5.14], "optB88-vdW": [-2.41, -4.95, -5.31, -5.69], "RPBE": [-0.63, -3.18, -3.54, -3.92]}, "agreement": "The functionals agree on the sign at 300 °C, where they differ by up to 1.77 eV, or 38% of its mean size."}}, "decomposition_in_the_gas": {"method": "Single points in Gaussian bases in our DFT code, on PBE0-D3(BJ) structures, for the single steps that a search with the learned potential OrbMol-v2 found likeliest. Saddles have transition-state theory's rates, and bonds that break without one a ceiling, from rejoining at every collision. The rates are for 10 Pa of the vapour in 100 Pa of N2, and are forward ones alone, so less is lost where the products rejoin. Surfaces, chains and routes of several steps aren't counted, and can be far faster. Against 5 measured rates of silanes' and aluminium alkyls' eliminations at high pressure, the rates were off by a mean factor of 18.1 in ωB97M-V, 19.8 in PBE0-D3(BJ) and 86.0 in r²SCAN-D4. As free-energy barriers, in ωB97M-V, 8 differences between them of over 0.2 eV (0.68 on average) were 29% off, and 100% had the right sign. So ωB97M-V missed our pass mark (tenfold, with differences under 50% off and 85% right in sign). No transition metal's rate was checked, nor the slowing at low pressure. These rates aren't in the simulation.", "HfF4": {"fastest_at_400_°C": "HfF4 → HfF3 + F", "doubts": ["Some of these results are doubtful; see the notes after them."], "log10 of a ceiling on the calculated channels' forward rate per second at 200, 300 and 400 °C": {"ωB97M-V": [-55.9, -43.1, -34.3], "PBE0-D3(BJ)": [-54.0, -41.6, -33.0], "r²SCAN-D4": [-55.5, -42.9, -34.1], "ωB97M(2)": [-55.4, -42.7, -33.9], "CCSD(T)": [-57.0, -43.9, -35.0]}, "notes_on_the_results": {"doubts": ["The splitting of Hf2F8 isn't counted as decomposition. In ωB97M-V, 4.24% of the formula units in 10 Pa are single HfF4 at 100 °C, and 100% at 400 °C. The total lacks their reactions with each other, and the oligomers' own channels."]}}, "SiH3N(CH3)2": {"fastest_at_400_°C": "SiH3N(CH3)2 → SiHN(CH3)2 + H2", "log10 of the calculated channels' forward rate per second at 200, 300 and 400 °C": {"ωB97M-V": [-14.8, -9.8, -6.3], "PBE0-D3(BJ)": [-13.4, -8.7, -5.3], "r²SCAN-D4": [-12.9, -8.3, -4.9], "ωB97M(2)": [-15.8, -10.6, -7.0], "CCSD(T)": [-15.0, -10.0, -6.5]}}}}, "simulated_growth": {"about": "Simulated every 25 °C. Growth is the metal's atoms a nm² in the last cycle, and counts from 0.15. It's unlimited, as in chemical vapour deposition, if it's over 30 or if a dose of the precursor by itself still deposits over a quarter as much after 200 to 1,900 s of it, on the shared steps, which lack any traps or routes that this cycle's add. That deposit may then still be changing, by tenfold or more. What one reactant deposits otherwise is named at about that share, and etching is a net loss of the metal. Such rates assume an endless supply of gas. Self-limited growth needn't be saturated, since the cycle may clear the residues that stop a reactant by itself. A window is where growth is self-limited, the metal's share of the deposit is within 9 at.% of the film's, the precursor doesn't go on depositing with its residues, and no foreign solid is named. One is named only if it's favoured at the end of every dose (in unlimited growth, of the precursor's), among the elements and the incomplete set of compounds, nearly all binary, that were calculated. The face also has to hold over one atom a nm² of each of its foreign elements, even if only in whole ligands, so a solid may be favoured within a window too. Of several, the one that gains most for each of its atoms is named, though another may be more stable. All four functionals put every checked deposition from a halide, a carbonyl or RuO4 too far uphill, by about half of its enthalpy's mean size, so a lack of growth, or etching, may be false even where they agree.", "doubt": "HfF3 leaves as fast as its vapour pressure in the model allows at 575 to 600 °C in r²SCAN+rVV10. That rate is an upper bound, and the pressure can be several powers of ten off, so any etching, onset or end of growth there is unsure. In rev-vdW-DF2 HfF4's dose is over 10,000 times its vapour pressure at 50 to 225 °C, so it would probably just condense there. The model doesn't let it, so any growth there may be false.", "rev-vdW-DF2": {"outcomes": {"50 °C": "no growth of HfSi, with solid C favoured", "75 °C": "no growth of HfSi, with solid SiC favoured", "100 °C": "no growth of HfSi, with solid Si3N4 favoured", "125 to 400 °C": "no growth of HfSi, with solid SiC favoured", "425 to 650 °C": "no growth of HfSi, with solid C favoured"}, "°C": [100, 150, 200, 250, 300, 350, 400], "Hf in a cycle": [0, 0, 0, 0, 0, 0, 0], "Si in a cycle": [0, 0, 0, 0, 0, 0, 0], "Hf from the precursor alone": [0, 0, 0, 0, 0, 0, 0], "still_changing_in_the_last_cycle": "400 °C", "at_400_°C_where_the_cycles_give_no_growth": {"left_on_each_nm2": {"Si*": 15, "C2*": 3.7}, "most_limiting_step": "SiF* + F* → SiF2*, in the dose and purge of HfF4. Its barrier on the bare face is 0.29 eV. Made ten times faster both ways, it raises the growth a few cycles later from 0.0011 to 0.0027, the most of 26 tried that pile up no residue. Over the last 20 of 200 more cycles the mean growth is 0.0026 with that haste, and 0.0011 without."}}, "r²SCAN+rVV10": {"outcomes": {"50 to 375 °C": "no growth of HfSi", "400 to 525 °C": "no growth of HfSi, with solid SiC favoured", "550 to 650 °C": "no growth of HfSi, with solid C favoured"}, "°C": [100, 150, 200, 250, 300, 350, 400], "Hf in a cycle": [0, 0, 0, 0, 0, 0, 0], "Si in a cycle": [0, 0, 0, 0, 0, 0, 0], "Hf from the precursor alone": [0, 0, 0, 0, 0, 0, 0], "at_400_°C_where_the_cycles_give_no_growth": {"left_on_each_nm2": {"Si*": 15, "HfF4*": 0.95, "C2*": 0.58, "HfF3*": 0.17}}}, "optB88-vdW": {"outcomes": {"50 °C": "no growth of HfSi, with solid C favoured", "75 to 100 °C": "no growth of HfSi, with solid Si3N4 favoured", "125 °C": "no growth of HfSi", "150 to 175 °C": "no growth of HfSi, with solid SiC favoured", "200 to 275 °C": "no growth of HfSi, with solid Si3N4 favoured", "300 to 450 °C": "no growth of HfSi, with solid SiC favoured", "475 to 650 °C": "no growth of HfSi, with solid C favoured"}, "°C": [100, 150, 200, 250, 300, 350, 400], "Hf in a cycle": [0, 0, 0, 0, 0, 0, 0.013], "Si in a cycle": [0, 0, 0, 0, 0, 0, 0.025], "Hf from the precursor alone": [0, 0, 0, 0, 0, 0, 0], "still_changing_in_the_last_cycle": "400 °C", "at_400_°C_where_the_cycles_give_no_growth": {"left_on_each_nm2": {"Si*": 15, "C2*": 3.2, "N*": 0.4, "C*": 0.098}, "most_limiting_step": "None was found within a few cycles, but making SiF* + F* → SiF2* ten times faster both ways helps later. Over the last 20 of 200 more cycles the mean growth is 0.01 with that haste, and 0.0059 without. No other step was followed so long."}}, "RPBE": {"outcomes": {"50 °C": "no growth of HfSi, with solid SiC favoured", "75 to 650 °C": "no growth of HfSi"}, "°C": [100, 150, 200, 250, 300, 350, 400], "Hf in a cycle": [0, 0, 0, 0, 0, 0, 0], "Si in a cycle": [0, 0, 0, 0, 0, 0, 0], "Hf from the precursor alone": [0, 0, 0, 0, 0, 0, 0], "at_400_°C_where_the_cycles_give_no_growth": {"left_on_each_nm2": {"Si*": 15}, "most_limiting_step": "HfF* → Hf* + F*, in the dose and purge of HfF4. Its barrier on the bare face is 1.61 eV. Made ten times faster both ways, it raises the growth a few cycles later from 3.5e-07 to 3.5e-06, the most of 32 tried that pile up no residue. Over the last 20 of 200 more cycles the mean growth is 3.5e-06 with that haste, and 3.5e-07 without. It makes a bare adatom, which real growth may not need."}}, "rev-vdW-DF2, if every adsorbate crowds every other": {"50 to 650 °C": "no growth of HfSi"}, "rev-vdW-DF2, if a metal atom can join or leave the film with one halogen, as at a kink": {"50 °C": "no growth of HfSi, with solid C favoured", "75 °C": "no growth of HfSi, with solid SiC favoured", "100 °C": "no growth of HfSi, with solid Si3N4 favoured", "125 to 400 °C": "no growth of HfSi, with solid SiC favoured", "425 to 575 °C": "no growth of HfSi, with solid C favoured", "600 to 650 °C": "self-limited growth, off the film's composition, with solid C favoured"}}, "one_simulated_cycle": {"about": "Cycle 100 of rev-vdW-DF2's simulation at 400 °C, on each nm². Only the largest amounts are given.", "doses": [{"dose": "HfF4", "gases_given_off_less_taken_up": {}, "left_after_its_purge": {"Si*": 15, "C2*": 3.7}, "change_in_solids": {}}, {"dose": "SiH3N(CH3)2", "gases_given_off_less_taken_up": {"H2(g)": 0.039, "HCN(g)": 0.013, "SiH3N(CH3)2(g)": -0.01}, "left_after_its_purge": {"Si*": 15, "C2*": 3.7}, "change_in_solids": {}}], "atoms_still_piling_up_in_each_cycle": {"C": 0.0073}}, "simulated_window_up_to_400_°C": {"rev-vdW-DF2": "none", "r²SCAN+rVV10": "none", "optB88-vdW": "none", "RPBE": "none", "agreement": "No functional has one.", "rev-vdW-DF2, if every adsorbate crowds every other": "none", "rev-vdW-DF2, if the steps whose tops weren't found have no barrier": "none", "rev-vdW-DF2, if a metal atom can join or leave the film with one halogen, as at a kink": "none"}}